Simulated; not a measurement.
{"series": "Permittivity and gap: anatase TiO₂ with n times 1 Te for Ti, with its cations in a quasi-random order, stress-free", "what_changes": "the share", "about": "These values are gathered from the members' own records, and the series may have further members that aren't given here. A pair of members is compared in the methods that have both. The methods disagree on it if two put it in opposite orders, each by more than any stated margin, and it's otherwise too close to tell if one is within that margin. Signs are counted likewise. A percentage is null where the mean size is within the margin. Agreement between methods doesn't show that they're right.", "quantities": [{"quantity": "1000 over the mean static permittivity", "methods_and_checks": [{"for": ["n = 0"], "about": "DFT in VASP at 0 K, in small ordered cells, from structures that the learned potential PET-MAD proposed. Each functional has its own relaxations. A ferroelectric cell's permittivity is that of one frozen domain. So a dopant or strain that makes it more polar can lower it here, and yet raise it at room temperature, by bringing the Curie point nearer. No such permittivity has a check against measurements. Of the checks against measurements that bear on such cells, r²SCAN+rVV10 passed 1 and missed 2, as the members' records say."}, {"for": ["n = 1 in 16 formula units, Ti₁₅TeO₃₂", "n = 1 in 8 formula units, Ti₇TeO₁₆", "n = 2 in 8 formula units, Ti₆Te₂O₁₆", "n = 3 in 8 formula units, Ti₅Te₃O₁₆", "n = 4 in 8 formula units, Ti₄Te₄O₁₆"], "about": "DFT in VASP at 0 K, in small ordered cells, from structures that the learned potential PET-MAD proposed. Each functional has its own relaxations. A ferroelectric cell's permittivity is that of one frozen domain. So a dopant or strain that makes it more polar can lower it here, and yet raise it at room temperature, by bringing the Curie point nearer. No such permittivity has a check against measurements. Of the checks against measurements that bear on such cells, r²SCAN+rVV10 passed 1 and missed 3, as the members' records say. It missed the check of changes with doping and alloying. A doped cell is one arrangement in one shape of cell, either of which can decide the sign of a change."}], "members": [{"member": "n = 0", "r²SCAN+rVV10": 21.0, "PBEsol": 19.3, "LDA": 22.4}, {"member": "n = 1 in 16 formula units, Ti₁₅TeO₃₂", "note": "Its own record lists a doubt.", "r²SCAN+rVV10": 15.4, "PBEsol": 15.0, "LDA": 18.7}, {"member": "n = 1 in 8 formula units, Ti₇TeO₁₆", "note": "By formal charges, its ions' shifts give a polarisation in µC/cm² of 6.7 in r²SCAN+rVV10, 4.5 in PBEsol and 0 in the LDA. Its own record lists a doubt.", "r²SCAN+rVV10": 19.5, "PBEsol": 14.4, "LDA": 13.0}, {"member": "n = 2 in 8 formula units, Ti₆Te₂O₁₆", "r²SCAN+rVV10": 25.8, "PBEsol": 24.1, "LDA": 24.8}, {"member": "n = 3 in 8 formula units, Ti₅Te₃O₁₆", "note": "By formal charges, its ions' shifts give a polarisation in µC/cm² of 12 in r²SCAN+rVV10, 9.2 in PBEsol and 12.3 in the LDA. Its own record lists a doubt.", "r²SCAN+rVV10": 30.6, "PBEsol": 28.9, "LDA": 32.2}, {"member": "n = 4 in 8 formula units, Ti₄Te₄O₁₆", "note": "As the cell repeats, its added Te atoms form endless sheets of sites under 4 Å apart. By formal charges, its ions' shifts give a polarisation in µC/cm² of 28.7 in r²SCAN+rVV10, 28.6 in PBEsol and 31.1 in the LDA. Its own record lists a doubt.", "r²SCAN+rVV10": 32.8, "PBEsol": 31.7, "LDA": 28.1}], "agreement": {"margin": 0.4, "all methods": {"on_each_member's_sign": {"agree": 6, "disagree": 0}, "on_each_pair's_order": {"agree": 13, "disagree": 2}}, "PBEsol against r²SCAN+rVV10": {"on_each_member's_sign": {"agree": 6, "disagree": 0}, "on_each_pair's_order": {"agree": 14, "disagree": 1}, "mean_difference": -1.95, "mean_absolute_difference_as_percent_of_the_mean_size": 8.1, "mean_absolute_difference_in_changes_between_members_as_percent_of_their_mean_size": 20.2}, "LDA against r²SCAN+rVV10": {"on_each_member's_sign": {"agree": 6, "disagree": 0}, "on_each_pair's_order": {"agree": 13, "disagree": 2}, "mean_difference": -0.983, "mean_absolute_difference_as_percent_of_the_mean_size": 12.7, "mean_absolute_difference_in_changes_between_members_as_percent_of_their_mean_size": 56.2}}}, {"quantity": "the permittivity between fields of ±1 MV/cm along the most polarisable axis", "methods_and_checks": [{"for": ["n = 0"], "about": "DFT in VASP at 0 K, in small ordered cells, from structures that the learned potential PET-MAD proposed. Each functional has its own relaxations. Of the checks against measurements that bear on such cells, r²SCAN+rVV10 passed none and missed 1, as the members' records say."}, {"for": ["n = 1 in 16 formula units, Ti₁₅TeO₃₂", "n = 1 in 8 formula units, Ti₇TeO₁₆", "n = 2 in 8 formula units, Ti₆Te₂O₁₆", "n = 3 in 8 formula units, Ti₅Te₃O₁₆", "n = 4 in 8 formula units, Ti₄Te₄O₁₆"], "about": "DFT in VASP at 0 K, in small ordered cells, from structures that the learned potential PET-MAD proposed. Each functional has its own relaxations. Of the checks against measurements that bear on such cells, r²SCAN+rVV10 passed none and missed 1, as the members' records say. A doped cell is one arrangement in one shape of cell, either of which can decide the sign of a change."}], "members": [{"member": "n = 0", "r²SCAN+rVV10": 57.3, "PBEsol": 62.6, "LDA": 53.1}, {"member": "n = 1 in 16 formula units, Ti₁₅TeO₃₂", "note": "Its own record lists a doubt.", "r²SCAN+rVV10": 76.7, "PBEsol": 81.2, "LDA": 64.2}, {"member": "n = 1 in 8 formula units, Ti₇TeO₁₆", "note": "Its own record lists a doubt.", "r²SCAN+rVV10": 64.3, "PBEsol": 85.7, "LDA": 91.9}, {"member": "n = 2 in 8 formula units, Ti₆Te₂O₁₆", "r²SCAN+rVV10": 49.1, "PBEsol": 49.2, "LDA": 41.6}, {"member": "n = 3 in 8 formula units, Ti₅Te₃O₁₆", "note": "Its own record lists a doubt.", "r²SCAN+rVV10": 48.7, "PBEsol": 47.9, "LDA": 41.8}, {"member": "n = 4 in 8 formula units, Ti₄Te₄O₁₆", "note": "As the cell repeats, its added Te atoms form endless sheets of sites under 4 Å apart. Its own record lists a doubt.", "r²SCAN+rVV10": 36.4, "PBEsol": 37.8, "LDA": 37.0}], "agreement": {"margin": 1.9, "all methods": {"on_each_member's_sign": {"agree": 6, "disagree": 0}, "on_each_pair's_order": {"agree": 13, "disagree": 1, "too_close_to_tell": 1}}, "PBEsol against r²SCAN+rVV10": {"on_each_member's_sign": {"agree": 6, "disagree": 0}, "on_each_pair's_order": {"agree": 13, "disagree": 1, "too_close_to_tell": 1}, "mean_difference": 5.32, "mean_absolute_difference_as_percent_of_the_mean_size": 10.1, "mean_absolute_difference_in_changes_between_members_as_percent_of_their_mean_size": 50.6}, "LDA against r²SCAN+rVV10": {"on_each_member's_sign": {"agree": 6, "disagree": 0}, "on_each_pair's_order": {"agree": 13, "disagree": 1, "too_close_to_tell": 1}, "mean_difference": -0.483, "mean_absolute_difference_as_percent_of_the_mean_size": 17.8, "mean_absolute_difference_in_changes_between_members_as_percent_of_their_mean_size": 88.7}}}, {"quantity": "the gap, in eV", "methods_and_checks": [{"for": ["n = 0"], "about": "DFT in VASP at 0 K, in small ordered cells, from structures that the learned potential PET-MAD proposed. Each functional has its own relaxations, but for the hybrids and any G₀W₀, which are on the r²SCAN+rVV10 structures. Of the checks against measurements that bear on such cells, HSE06 passed 1 and missed none, as the members' records say."}, {"for": ["n = 1 in 16 formula units, Ti₁₅TeO₃₂", "n = 1 in 8 formula units, Ti₇TeO₁₆", "n = 2 in 8 formula units, Ti₆Te₂O₁₆", "n = 3 in 8 formula units, Ti₅Te₃O₁₆", "n = 4 in 8 formula units, Ti₄Te₄O₁₆"], "about": "DFT in VASP at 0 K, in small ordered cells, from structures that the learned potential PET-MAD proposed. Each functional has its own relaxations, but for the hybrids and any G₀W₀, which are on the r²SCAN+rVV10 structures. Of the checks against measurements that bear on such cells, HSE06 passed 1 and missed none, as the members' records say. A doped cell is one arrangement in one shape of cell, either of which can decide the sign of a change."}], "members": [{"member": "n = 0", "r²SCAN+rVV10": 2.55, "PBEsol": 2.14, "LDA": 2.11, "HSE06": 3.69, "dielectric-dependent hybrid": 3.5, "G₀W₀": 3.91}, {"member": "n = 1 in 16 formula units, Ti₁₅TeO₃₂", "note": "Its own record lists a doubt.", "r²SCAN+rVV10": 0.84, "PBEsol": 0.67, "LDA": 0.56, "HSE06": 1.68, "dielectric-dependent hybrid": 1.64}, {"member": "n = 1 in 8 formula units, Ti₇TeO₁₆", "note": "Its own record lists a doubt.", "r²SCAN+rVV10": 1.13, "PBEsol": 0.8, "LDA": 0.55, "HSE06": 2.03, "dielectric-dependent hybrid": 1.98}, {"member": "n = 2 in 8 formula units, Ti₆Te₂O₁₆", "r²SCAN+rVV10": 2.45, "PBEsol": 2.05, "LDA": 1.85, "HSE06": 3.5, "dielectric-dependent hybrid": 3.55}, {"member": "n = 3 in 8 formula units, Ti₅Te₃O₁₆", "note": "Its own record lists a doubt.", "r²SCAN+rVV10": 2.82, "PBEsol": 2.31, "LDA": 2.27, "HSE06": 3.88, "dielectric-dependent hybrid": 3.93}, {"member": "n = 4 in 8 formula units, Ti₄Te₄O₁₆", "note": "As the cell repeats, its added Te atoms form endless sheets of sites under 4 Å apart. Its own record lists a doubt.", "r²SCAN+rVV10": 2.74, "PBEsol": 2.3, "LDA": 2.11, "HSE06": 3.83, "dielectric-dependent hybrid": 3.92}], "agreement": {"margin": 0.02, "all methods": {"on_each_member's_sign": {"agree": 6, "disagree": 0}, "on_each_pair's_order": {"agree": 11, "disagree": 1, "too_close_to_tell": 3}}, "PBEsol against r²SCAN+rVV10": {"on_each_member's_sign": {"agree": 6, "disagree": 0}, "on_each_pair's_order": {"agree": 14, "disagree": 0, "too_close_to_tell": 1}, "mean_difference": -0.377, "mean_absolute_difference_as_percent_of_the_mean_size": 18.0, "mean_absolute_difference_in_changes_between_members_as_percent_of_their_mean_size": 13.8}, "LDA against r²SCAN+rVV10": {"on_each_member's_sign": {"agree": 6, "disagree": 0}, "on_each_pair's_order": {"agree": 13, "disagree": 0, "too_close_to_tell": 2}, "mean_difference": -0.513, "mean_absolute_difference_as_percent_of_the_mean_size": 24.6, "mean_absolute_difference_in_changes_between_members_as_percent_of_their_mean_size": 15.2}, "HSE06 against r²SCAN+rVV10": {"on_each_member's_sign": {"agree": 6, "disagree": 0}, "on_each_pair's_order": {"agree": 15, "disagree": 0}, "mean_difference": 1.01, "mean_absolute_difference_as_percent_of_the_mean_size": 48.5, "mean_absolute_difference_in_changes_between_members_as_percent_of_their_mean_size": 14.0}, "dielectric-dependent hybrid against r²SCAN+rVV10": {"on_each_member's_sign": {"agree": 6, "disagree": 0}, "on_each_pair's_order": {"agree": 13, "disagree": 1, "too_close_to_tell": 1}, "mean_difference": 0.998, "mean_absolute_difference_as_percent_of_the_mean_size": 47.8, "mean_absolute_difference_in_changes_between_members_as_percent_of_their_mean_size": 19.1}}}]}